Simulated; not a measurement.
{"series": "Ions by the loss of H from IrOₙH, in the gas", "what_changes": "the number of O ligands, n", "about": "These values are gathered from the members' own records, and the series may have further members that aren't given here. A pair of members is compared in the methods that have both. The methods disagree on it if two put it in opposite orders, each by more than any stated margin, and it's otherwise too close to tell if one is within that margin. Signs are counted likewise. A percentage is null where the mean size is within the margin. Agreement between methods doesn't show that they're right.", "quantities": [{"quantity": "the threshold at 0 K of dissociative attachment, with the electron on what is lost, in eV", "methods_and_checks": ["A threshold is the least energy that an electron has to bring for the parts at rest, with no barrier or resonance calculated, and a negative one means that the step gives out energy. Single points in PySCF, in a triple-zeta basis with diffuse functions (quadruple zeta for CCSD(T)), on ωB97X-D3(BJ) structures, with a shared spin–orbit shift and, unless the value is vertical, zero-point energy. A member may never have been made. Each ion has the lowest form that any start reached. Other isomers weren't searched for, and may lie lower. Thresholds of attachment aren't checked against measurements."], "members": [{"member": "e⁻ + IrH → Ir + H⁻", "note": "The spin–orbit shift, which is only rough for a transition metal's ions, is 0.21 eV for this value.", "ωB97M-V": 2.27, "PBE0-D3(BJ)": 2.38, "r²SCAN-D4": 2.45, "B2GP-PLYP-D3(BJ)": 2.44, "CCSD(T)": 2.34}, {"member": "e⁻ + Ir(O)H → IrO + H⁻", "note": "The methods disagree on the spin of IrO: the doublet is lower in r²SCAN-D4, by up to 0.04 eV. The relaxed IrO is taken as the quartet in every method.", "ωB97M-V": 2.21, "PBE0-D3(BJ)": 2.42, "r²SCAN-D4": 2.65, "B2GP-PLYP-D3(BJ)": 2.49, "CCSD(T)": 2.41}, {"member": "e⁻ + IrO2H → IrO2 + H⁻", "ωB97M-V": 2.64, "PBE0-D3(BJ)": 2.84, "r²SCAN-D4": 3.0, "B2GP-PLYP-D3(BJ)": 2.97, "CCSD(T)": 2.8}], "agreement": {"margin": 0.05, "all methods": {"on_each_member's_sign": {"agree": 3, "disagree": 0}, "on_each_pair's_order": {"agree": 2, "disagree": 1}}, "PBE0-D3(BJ) against ωB97M-V": {"on_each_member's_sign": {"agree": 3, "disagree": 0}, "on_each_pair's_order": {"agree": 2, "disagree": 0, "too_close_to_tell": 1}, "mean_difference": 0.173, "mean_absolute_difference_as_percent_of_the_mean_size": 7.3, "mean_absolute_difference_in_changes_between_members_as_percent_of_their_mean_size": 23.3}, "r²SCAN-D4 against ωB97M-V": {"on_each_member's_sign": {"agree": 3, "disagree": 0}, "on_each_pair's_order": {"agree": 2, "disagree": 1}, "mean_difference": 0.327, "mean_absolute_difference_as_percent_of_the_mean_size": 13.8, "mean_absolute_difference_in_changes_between_members_as_percent_of_their_mean_size": 60.5}, "B2GP-PLYP-D3(BJ) against ωB97M-V": {"on_each_member's_sign": {"agree": 3, "disagree": 0}, "on_each_pair's_order": {"agree": 2, "disagree": 0, "too_close_to_tell": 1}, "mean_difference": 0.26, "mean_absolute_difference_as_percent_of_the_mean_size": 11.0, "mean_absolute_difference_in_changes_between_members_as_percent_of_their_mean_size": 37.2}, "CCSD(T) against ωB97M-V": {"on_each_member's_sign": {"agree": 3, "disagree": 0}, "on_each_pair's_order": {"agree": 2, "disagree": 1}, "mean_difference": 0.143, "mean_absolute_difference_as_percent_of_the_mean_size": 6.0, "mean_absolute_difference_in_changes_between_members_as_percent_of_their_mean_size": 30.2}}}, {"quantity": "the threshold at 0 K of dissociative ionisation, in eV", "methods_and_checks": ["A threshold is the least energy that an electron has to bring for the parts at rest, with no barrier or resonance calculated, and a negative one means that the step gives out energy. Single points in PySCF, in a triple-zeta basis with diffuse functions (quadruple zeta for CCSD(T)), on ωB97X-D3(BJ) structures, with a shared spin–orbit shift and, unless the value is vertical, zero-point energy. A member may never have been made. Each ion has the lowest form that any start reached. Other isomers weren't searched for, and may lie lower. The check that follows covers only the members that are marked as within it. On 16 measured thresholds of dissociative ionisation (of halomethanes, three hydrides and three carbonyls), ωB97M-V is off by a mean of 0.25 eV (2.1%), which passes the limit of 3% that was set beforehand, as do its trends."], "members": [{"member": "e⁻ + IrH → Ir⁺ + H + 2 e⁻", "note": "The methods disagree on the spin of Ir⁺: the triplet is lower in ωB97M-V, by up to 0.13 eV. The relaxed Ir⁺ is taken as the quintet in every method. The spin–orbit shift, which is only rough for a transition metal's ions, is 0.15 eV for this value.", "ωB97M-V": 11.89, "PBE0-D3(BJ)": 11.82, "r²SCAN-D4": 11.97, "B2GP-PLYP-D3(BJ)": 11.76, "CCSD(T)": 11.73}, {"member": "e⁻ + Ir(O)H → IrO⁺ + H + 2 e⁻", "ωB97M-V": 12.33, "PBE0-D3(BJ)": 12.28, "r²SCAN-D4": 12.48, "B2GP-PLYP-D3(BJ)": 12.46, "CCSD(T)": 12.4}, {"member": "e⁻ + IrO2H → IrO2⁺ + H + 2 e⁻", "ωB97M-V": 14.04, "PBE0-D3(BJ)": 13.99, "r²SCAN-D4": 14.07, "B2GP-PLYP-D3(BJ)": 13.68, "CCSD(T)": 13.87}], "agreement": {"margin": 0.05, "all methods": {"on_each_member's_sign": {"agree": 3, "disagree": 0}, "on_each_pair's_order": {"agree": 3, "disagree": 0}}, "PBE0-D3(BJ) against ωB97M-V": {"on_each_member's_sign": {"agree": 3, "disagree": 0}, "on_each_pair's_order": {"agree": 3, "disagree": 0}, "mean_difference": -0.0567, "mean_absolute_difference_as_percent_of_the_mean_size": 0.4, "mean_absolute_difference_in_changes_between_members_as_percent_of_their_mean_size": 0.9}, "r²SCAN-D4 against ωB97M-V": {"on_each_member's_sign": {"agree": 3, "disagree": 0}, "on_each_pair's_order": {"agree": 3, "disagree": 0}, "mean_difference": 0.0867, "mean_absolute_difference_as_percent_of_the_mean_size": 0.7, "mean_absolute_difference_in_changes_between_members_as_percent_of_their_mean_size": 5.6}, "B2GP-PLYP-D3(BJ) against ωB97M-V": {"on_each_member's_sign": {"agree": 3, "disagree": 0}, "on_each_pair's_order": {"agree": 3, "disagree": 0}, "mean_difference": -0.12, "mean_absolute_difference_as_percent_of_the_mean_size": 1.6, "mean_absolute_difference_in_changes_between_members_as_percent_of_their_mean_size": 22.8}, "CCSD(T) against ωB97M-V": {"on_each_member's_sign": {"agree": 3, "disagree": 0}, "on_each_pair's_order": {"agree": 3, "disagree": 0}, "mean_difference": -0.0867, "mean_absolute_difference_as_percent_of_the_mean_size": 1.0, "mean_absolute_difference_in_changes_between_members_as_percent_of_their_mean_size": 11.2}}}, {"quantity": "the threshold at 0 K of dissociative attachment, with the electron on what remains, in eV", "methods_and_checks": ["A threshold is the least energy that an electron has to bring for the parts at rest, with no barrier or resonance calculated, and a negative one means that the step gives out energy. Single points in PySCF, in a triple-zeta basis with diffuse functions (quadruple zeta for CCSD(T)), on ωB97X-D3(BJ) structures, with a shared spin–orbit shift and, unless the value is vertical, zero-point energy. A member may never have been made. Each ion has the lowest form that any start reached. Other isomers weren't searched for, and may lie lower. Thresholds of attachment aren't checked against measurements."], "members": [{"member": "e⁻ + IrH → Ir⁻ + H", "ωB97M-V": 1.63, "PBE0-D3(BJ)": 1.55, "r²SCAN-D4": 1.54, "B2GP-PLYP-D3(BJ)": 1.45, "CCSD(T)": 1.4}, {"member": "e⁻ + Ir(O)H → IrO⁻ + H", "ωB97M-V": 1.08, "PBE0-D3(BJ)": 1.03, "r²SCAN-D4": 1.11, "B2GP-PLYP-D3(BJ)": 0.98, "CCSD(T)": 0.94}, {"member": "e⁻ + IrO2H → IrO2⁻ + H", "ωB97M-V": -0.1, "PBE0-D3(BJ)": -0.04, "r²SCAN-D4": 0.18, "B2GP-PLYP-D3(BJ)": 0.04, "CCSD(T)": -0.07}], "agreement": {"margin": 0.05, "all methods": {"on_each_member's_sign": {"agree": 2, "disagree": 1}, "on_each_pair's_order": {"agree": 3, "disagree": 0}}, "PBE0-D3(BJ) against ωB97M-V": {"on_each_member's_sign": {"agree": 2, "disagree": 0, "too_close_to_tell": 1}, "on_each_pair's_order": {"agree": 3, "disagree": 0}, "mean_difference": -0.0233, "mean_absolute_difference_as_percent_of_the_mean_size": 6.8, "mean_absolute_difference_in_changes_between_members_as_percent_of_their_mean_size": 8.1}, "r²SCAN-D4 against ωB97M-V": {"on_each_member's_sign": {"agree": 2, "disagree": 1}, "on_each_pair's_order": {"agree": 3, "disagree": 0}, "mean_difference": 0.0733, "mean_absolute_difference_as_percent_of_the_mean_size": 14.2, "mean_absolute_difference_in_changes_between_members_as_percent_of_their_mean_size": 21.4}, "B2GP-PLYP-D3(BJ) against ωB97M-V": {"on_each_member's_sign": {"agree": 2, "disagree": 0, "too_close_to_tell": 1}, "on_each_pair's_order": {"agree": 3, "disagree": 0}, "mean_difference": -0.0467, "mean_absolute_difference_as_percent_of_the_mean_size": 14.9, "mean_absolute_difference_in_changes_between_members_as_percent_of_their_mean_size": 18.5}, "CCSD(T) against ωB97M-V": {"on_each_member's_sign": {"agree": 3, "disagree": 0}, "on_each_pair's_order": {"agree": 3, "disagree": 0}, "mean_difference": -0.113, "mean_absolute_difference_as_percent_of_the_mean_size": 14.2, "mean_absolute_difference_in_changes_between_members_as_percent_of_their_mean_size": 15.0}}}]}